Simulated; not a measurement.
{"formula": "Mg6PdGa", "space_group": "I4/mmm", "property": "relaxed structure and formation energy", "method": {"name": "r²SCAN", "program": "dft", "known_error": "On alloys and other crystals with few anions or none in our tests, it missed measured formation enthalpies by 0.05 eV per atom and volumes by 1.5% on average. Its competing phases and elements may have used any of our builds. Put on one zero, their energies agreed within 0.13 meV per atom in nine of ten, but about one magnetic run in fifty ended in another state."}, "notes": ["A learned potential took the relaxation's first steps, and DFT finished it. No distortion of lower symmetry was looked for, except any that an order of spins or orbitals brings, so the crystal may be unstable against one.", "The hull is built from a list of measured and predicted phases of these elements, in the same method. Most of those were relaxed by a learned potential and then loosely by DFT, which in a few left the potential's cell as it was.", "In our tests the cohesive energies of 22 transition metals missed by 0.4 eV per atom on average, and a compound carries its elements' errors in proportion.", "The states at the Fermi level are averaged over about 0.1 eV.", "A label such as Mg1 counts that element's sites, in the structure's order.", "The formation energy is relative to hcp Mg, fcc Pd (ferromagnetic in r²SCAN, unlike the real metal; the moments lower that metal by about 10 meV per Pd atom) and α-Ga.", "Our list of phases has no other structure of this formula, so none was compared."], "values": {"formation_energy_eV_per_atom": -0.217, "energy_above_hull_meV_per_atom": 60, "cohesive_energy_eV_per_atom": 2.37, "band_gap_eV": 0.0, "states_at_fermi_level_per_eV_per_atom": 0.28, "unenhanced_sommerfeld_coefficient_mJ_per_K2_per_mol_of_atoms": 0.67, "density_g_per_cm3": 3.41, "volume_Å3_per_atom": 19.6, "magnetic_order": "none", "dimensions_of_bonding": 3, "is_polar": false, "nearest_neighbours_Å": {"Mg–Ga": 2.79, "Mg–Pd": 2.79, "Mg–Mg": 3.11}, "neighbours": {"Mg1": "12 Mg (4 at 3.11, 4 at 3.15 and 4 at 3.26 Å)", "Mg2": "2 Pd at 2.79 Å, 2 Ga at 2.79 Å and 9 Mg at 3.11 to 3.25 Å", "Pd": "8 Mg at 2.79 Å and 4 Ga at 3.25 Å", "Ga": "8 Mg at 2.79 Å and 4 Pd at 3.25 Å"}, "lowest_mixture_of_other_formulas": [{"formula": "Mg26Pd7", "space_group": "Fm-3", "share_of_atoms": 0.532, "formation_energy_eV_per_atom": -0.366, "structure_is_by_analogy": true}, {"formula": "Mg5Ga2", "space_group": "Ibam", "share_of_atoms": 0.395, "formation_energy_eV_per_atom": -0.142, "structure_is_from": "the Materials Project"}, {"formula": "Mg4PdGa", "space_group": "I422", "share_of_atoms": 0.073, "formation_energy_eV_per_atom": -0.362, "structure_is_from": "Alexandria"}], "energy_above_that_mixture_meV_per_atom": 60}, "structure": {"cell": {"a": 4.603, "c": 14.801}, "sites": [["Mg", "4e", 0, 0, 0.2476], ["Mg", "8g", 0, 0.5, 0.1067], ["Pd", "2a", 0, 0, 0], ["Ga", "2b", 0, 0, 0.5]], "relaxed_in": "r²SCAN", "before_relaxation": {"source": "a calculated one from the Alexandria database", "space_group": "I4/mmm", "cell": {"a": 4.498, "c": 15.877}, "sites": [["Mg", "4e", 0, 0, 0.2498], ["Mg", "8g", 0, 0.5, 0.1066], ["Pd", "2a", 0, 0, 0], ["Ga", "2b", 0, 0, 0.5]]}}, "notes_on_the_results": {"notes": ["No moments survive from a start with parallel spins."]}, "run_times": {"relaxation_and_ground_state": ["The learned potential PET-MAD, first guess at the structure, which DFT may not use (8 atoms): 16 s on 4 vCPUs (AMD EPYC).", "r²SCAN single point, 4 runs (8 atoms): from 8 s (576 k-points) to 12 s (75 k-points, spin-polarised) on 4 vCPUs (Intel Xeon), summing to 37 s.", "r²SCAN relaxation, 2 runs (8 atoms, 243 k-points): 9 s (2 steps) and 14 s (9 steps) on 4 vCPUs (Intel Xeon).", "r²SCAN relaxation (8 atoms, 576 k-points, 7 steps): 7 s on 16 vCPUs (AMD EPYC).", "r²SCAN single point with band energies (8 atoms, 288 k-points, bands at 153 k-points): 21 s on 4 vCPUs (Intel Xeon).", "Together these used 8.3 vCPU-minutes."]}}